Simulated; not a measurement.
{"formula": "Sr4Zn3Si5", "space_group": "P-6m2", "property": "Bader charges", "method": {"name": "r²SCAN, with Bader's analysis of the density", "program": "our DFT code", "known_error": "In our tests on over 100 crystals, our DFT code's and VASP's mean charges of an element differed by 0.01 e in the median, and by about 0.3 e at most, in perchlorates, where our DFT code's match a calculation with all the electrons."}, "notes": ["Sites are numbered by element in the order of the structure's list, and are given only where an element's atoms differ by 0.05 e or more.", "A Bader charge is not an oxidation state: in a salt it's usually smaller, and in an alloy it also counts how the atoms share the space.", "Our own script averages the atoms' charges, and gives any maximum of the density on a bond between two like atoms of a non-metal or metalloid to those atoms.", "Electrons between the atoms, as in an electride, count as an atom's unless the density has a maximum there."], "values": {"mean_charges_e": {"Sr": 1.38, "Zn": -0.25, "Si": -0.95}, "charges_of_unlike_sites_e": {"Si1": -0.68, "Si2": -1.15, "Si3": -0.7, "Si4": -1.13}, "mean_basin_volumes_Å3": {"Sr": 19.7, "Zn": 20.8, "Si": 28.5}}, "structure": {"cell": {"a": 4.232, "c": 18.297}, "sites": [["Sr", "2g", 0, 0, 0.1248], ["Sr", "2g", 0, 0, 0.3733], ["Zn", "1c", "1/3", "2/3", 0], ["Zn", "2i", "2/3", "1/3", 0.2507], ["Si", "1d", "1/3", "2/3", 0.5], ["Si", "1e", "2/3", "1/3", 0], ["Si", "1f", "2/3", "1/3", 0.5], ["Si", "2h", "1/3", "2/3", 0.2481]], "relaxed_in": "r²SCAN", "starting_structure": "a calculated one from the Materials Project"}, "ground_state": {"method": "r²SCAN", "program": "our DFT code", "energy_above_hull_meV_per_atom": 39, "magnetic_order": "none"}, "run_times": {"this_property": ["Our DFT code, r²SCAN single point with Bader charges (12 atoms, 432 k-points): 28 s on 4 vCPUs (AMD EPYC)."]}}